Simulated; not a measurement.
{"formula": "La3PuO6Cl3", "space_group": "P2_1", "property": "magnetic ground state among collinear orders", "method": {"name": "r²SCAN+U (U = 1 eV on Pu)", "program": "dft", "known_error": "Our tests don't give its error for the magnetic order of a compound of Np or Pu, and it can choose the wrong order, or give one to a crystal that really has none."}, "notes": ["The moments are spins alone, and a site's is that within a sphere whose radius is about 0.4 of its atom's shortest bond.", "A label such as O4 counts that element's sites, in the structure's order.", "The values with spin–orbit coupling rest on a further run, with no atom moved and the spins started along c. All the others leave it out. A small change in an actinide's spin doesn't show that the coupling matters little.", "The moments on plutonium are the spins alone, without the orbital moment, which opposes the spin and is usually as large or larger. The real moments on plutonium, and their order, may be quite different, or they may vanish."], "caution": "Some of these results are doubtful; see the notes after them.", "values": {"magnetic_order": "ferromagnetic", "kind_of_order_is_decided_in_this_method": false, "net_moment_μB_per_formula_unit": 2.0, "magnetisation_T": 0.1, "site_moments_μB": {"Pu": 2.19, "O4": -0.14, "O3": -0.16, "O5": -0.08, "O6": -0.08, "O1": -0.07, "O2": -0.09}, "with_spin_orbit": {"sizes_of_spin_moments_μB": {"Pu": 1.95, "O": 0.08}, "net_spin_moment_μB_per_formula_unit": 1.89}, "without_it_on_the_same_k_points": {"sizes_of_spin_moments_μB": {"Pu": 2.19, "O": 0.1}, "net_spin_moment_μB_per_formula_unit": 2.0}, "list_of_orders": [{"order": "parallel spins", "energy_meV_per_magnetic_atom": 0}, {"order": "spins opposed in none of the Pu–Pu pairs at 5.62 Å, all at 6.04 Å, none at 6.23 Å and none at 6.30 Å", "energy_meV_per_magnetic_atom": 0.3}, {"order": "spins opposed in none of the Pu–Pu pairs at 5.62 Å, none at 6.04 Å, all at 6.23 Å and none at 6.30 Å", "energy_meV_per_magnetic_atom": 0.4}, {"order": "spins opposed in none of the Pu–Pu pairs at 5.62 Å, all at 6.04 Å, all at 6.23 Å and none at 6.30 Å", "energy_meV_per_magnetic_atom": 0.6}, {"order": "spins opposed in all of the Pu–Pu pairs at 5.62 Å, half at 6.04 Å, half at 6.23 Å and half at 6.30 Å", "energy_meV_per_magnetic_atom": 1.7}]}, "structure": {"cell": {"a": 9.515, "b": 5.617, "c": 9.567, "beta": 119.74}, "sites": [["La", "2a", 0.0802, 0, 0.1779], ["La", "2a", 0.3164, 0.9982, 0.9075], ["La", "2a", 0.3993, 0.4968, 0.5958], ["Pu", "2a", 0.3366, 0.4903, 0.1779], ["O", "2a", 0.1513, 0.7347, 0.0294], ["O", "2a", 0.1641, 0.2519, 0.0128], ["O", "2a", 0.3531, 0.2476, 0.3412], ["O", "2a", 0.3814, 0.7278, 0.3558], ["O", "2a", 0.4729, 0.73, 0.1212], ["O", "2a", 0.4876, 0.244, 0.1514], ["Cl", "2a", 0.0557, 0.5019, 0.3074], ["Cl", "2a", 0.1881, 0.5022, 0.7418], ["Cl", "2a", 0.2454, 0.0009, 0.5525]], "relaxed_in": "r²SCAN+U (U = 1 eV on Pu)", "starting_structure": "a guess, made by putting other elements into another crystal's structure, and relaxing or resizing it with learned potentials"}, "ground_state": {"method": "r²SCAN+U", "program": "dft", "energy_above_hull_meV_per_atom": 81}, "notes_on_the_results": {"notes": ["By their coarse meshes of k-points, the list's energies can be several meV off.", "The crystal's relaxation began in space group P6_3/m with 26 atoms in the primitive cell, and didn't keep that symmetry.", "The magnetic order is undecided, since the lowest states are too close to rank with confidence. One of them has opposed spins and no net moment, and the values are for another.", "This is the lowest state found from 11 collinear starts. The list's distances and energies, per Pu, are from rougher runs with fewer k-points, on the structure relaxed from parallel spins. With the full k-points, and relaxed only where that promised a gain, the best other state lies 0.3 meV per Pu higher. In the rougher runs, an opposed order at +1.7 meV per Pu has a gap in r²SCAN+U that is 0.25 eV wider than parallel spins'. The list leaves out further states, from +0.9 up.", "The electrons with a U may settle in several states, and this is the lowest that a search found in this cell. The orbitals with a U have less symmetry than the starting structure, and the atoms were free to follow. An order of f orbitals can distort a crystal far more here than it really does. A run that starts from free atoms' orbitals, with high parallel spins, ends instead in another insulating state. That lies 21 meV per atom above the lowest state that a search of the orbitals finds, with both on a starting guess that a learned potential had relaxed and DFT hadn't."]}}